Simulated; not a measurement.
{"formula": "LaSi2", "space_group": "I4_1/amd", "property": "relaxed structure and ground state", "method": {"name": "r²SCANh", "program": "dft", "in_general": "The crystal is relaxed with density functional theory in a plane-wave PAW code, using r²SCANh, a hybrid of r²SCAN with a tenth of exact exchange, with spin. DFT starts from a learned potential's guess (PET-MAD or PET-OMat) where that lies near the starting structure, and from the starting structure too where the guess goes far. A few collinear magnetic orders are tried wherever a moment survives, and the relaxation keeps the starting symmetry unless such an order lowers it. All this is at 0 K, for perfectly ordered crystals, without zero-point energy, spin–orbit coupling, a Hubbard U or long-range dispersion forces. Here r²SCAN relaxes each crystal first and searches its magnetic orders. r²SCANh then relaxes it again on a coarser k-mesh, and its energy is corrected to the usual mesh by the change that r²SCAN shows between the two. That leaves an error of about 2 meV per atom in an insulator, and up to 20 in a metal. Where both functionals give a crystal no moments and a gap of over 0.15 eV, and r²SCAN shows that the coarser mesh displaces its structure, that is corrected in the same way."}, "notes": ["r²SCANh began from r²SCAN's result, and ran on a coarser k-mesh. Its energy is corrected to the usual mesh by the change that r²SCAN shows between the two, which in a metal leaves it uncertain by 5 to 20 meV per atom."], "structure": {"origin_choice": 2, "cell": {"a": 4.415, "c": 13.488}, "sites": [["La", "4a", 0, 0.75, 0.125], ["Si", "8e", 0, 0.25, 0.2885]], "relaxed_in": "r²SCANh", "starting_structure": "a calculated one from the Materials Project", "before_relaxation": {"space_group": "I4_1/amd", "origin_choice": 2, "cell": {"a": 4.388, "c": 13.61}, "sites": [["La", "4a", 0, 0.75, 0.125], ["Si", "8e", 0, 0.25, 0.2892]]}}, "values": {"volume_Å3_per_atom": 21.91, "density_g_per_cm3": 4.93, "formation_energy_eV_per_atom": -0.717, "band_gap_eV": 0.0, "magnetic_order": "none"}, "notes_on_the_results": {"notes": ["Relaxed LaSi₂: space group I4_1/amd, 6 atoms in the primitive cell, 21.91 Å³ per atom, 4.93 g/cm³", "Neighbours: La has 12 Si (4 at 3.12 and 8 at 3.33 Å) and 4 La at 4.03 Å. Si has 3 Si (1 at 2.33 and 2 at 2.44 Å) and 6 La (2 at 3.12 and 4 at 3.33 Å).", "Formation energy: −0.717 eV per atom, from double hcp La (space group P6_3/mmc) and Si (space group Fd-3m).", "Magnetism: no moments. No lower state with moments came from a search in r²SCAN.", "r²SCAN had relaxed the crystal to 21.86 Å³ per atom.", "Band gap (r²SCANh): none, so it is a metal."]}, "run_times": {"this_calculation": ["r²SCAN single point, 7 runs (6 atoms): from 5 s (64 k-points, spin-polarised) to 13 s (243 k-points, spin-polarised, light settings) on 4 vCPUs, summing to 53 s.", "r²SCAN relaxation (6 atoms, 288 k-points, 8 steps): 21 s on 4 vCPUs (Intel Xeon).", "r²SCAN relaxation (6 atoms, 800 k-points, 5 steps): 9 s on 16 vCPUs (AMD EPYC).", "r²SCANh relaxation (6 atoms, 147 k-points, 5 steps): 92 s on 16 vCPUs (AMD EPYC).", "Together these used 32 vCPU-minutes."]}}